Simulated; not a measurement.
{"material": "amorphous SiO₂/largely crystalline HfO₂ with an oxide layer of 50% Al and 50% Bi", "family": "dipole layers between amorphous silica and largely crystalline hafnia", "design": {"dopant": "Bi", "codopant": "Al", "share": 50}, "added_cations_1e14_per_cm2": {"Al": 3.63, "Bi": 3.63}, "method": "Learned potentials made this structure. NEP89 quenched the two films, and PET-MAD relaxed them, and then, with every mass set to 25 u, melted the middle of the stack at 5000 K, held it at 3200 K for 4.5 ps, cooled it to 1400 K in 9 ps and then to 100 K, and relaxed it. r²SCAN at 500 eV (PAW, Γ point, dipole correction) then relaxed it for up to 12 steps, towards 0.12 eV/Å. Atoms tagged 0 stayed where the potentials put them, and those tagged 2 moved as one body. The undoped stacks' and crystalline oxides' values were calculated beforehand in the DFT code, with the same PAW files. A threshold shift is the vacuum step of a blank, which is the same stack with a layer of HfO₂, less this stack's.", "check_against_measurements": "This method missed its check: for six elements, differences between mean shifts were 0.32 V off, where 0.25 was allowed and predicting no change gives 0.44. That supports a large change's direction, and not its size. The other quantities are unchecked. Measured with Al alone, in other stacks: +40 mV for each 10¹⁴/cm² (Suarez-Segovia et al., IEEE Electron Device Letters), and +0.12 V for 0.56 nm of its oxide (Zheng et al., IEEE Transactions on Electron Devices, 2022). No measured shift was compared for Bi.", "limits": "There is no silicon channel, gate metal or fixed charge, and the layer was put at the interface by hand. The potentials have no explicit long-range electrostatics. PET-MAD's energies favour large dipoles more than r²SCAN's do, so it probably exaggerates differences between layers. The slab's free faces can set its gap. The melt's height is fixed by an assumed volume for each oxide, which the added thickness mostly repeats.", "note": "This is one small glass. Its step scatters from glass to glass by 0.6 to 1.2 V, depending on the layer, so only the mean of many is a prediction. A state's shares are as the DFT code divides it among the atoms, and another division would give other shares.", "zero_of_the_shifts": "The blank only adds HfO₂ to HfO₂, which should shift nothing, yet its vacuum step lies 0.26 ± 0.05 V from that of the stack with no layer, for an unknown cause. So the zero of these shifts is unsure by about that much, and those from the blank were mostly more negative than the measured ones.", "threshold_shift_of_all_cells_V": {"mean": -0.333, "standard_error": 0.073, "cells": 126, "mean_from_the_stack_with_no_layer": -0.07}, "r2SCAN": {"vacuum_step_hafnia_less_silica_eV": -1.292, "slab_gap_eV": 3.519, "highest_filled_state_shares": {"O": 0.95, "Si": 0.0, "Hf": 0.05, "Bi": 0.0, "Al": 0.0}, "lowest_empty_state_shares": {"O": 0.41, "Si": 0.0, "Hf": 0.03, "Bi": 0.54, "Al": 0.02}, "threshold_shift_V": -0.368, "largest_force_left_eV_per_angstrom": 0.064, "dopants": {"Al": {"effective_coordination_number": 3.95, "oxygen_bond_angstrom": 1.77, "share_of_its_oxygens_on_Si": 0.27, "share_of_its_oxygens_on_Hf": 0.67}, "Bi": {"effective_coordination_number": 3.08, "oxygen_bond_angstrom": 2.156, "share_of_its_oxygens_on_Si": 0.36, "share_of_its_oxygens_on_Hf": 0.45}}, "Si_O_Si_bridges": 43, "oxygens_on_one_Si": 10, "O_O_bonds": 0}, "structure_from_the_learned_potentials": {"cell_angstrom": [10.5, 10.5, 29.0], "elements": "O O O O O O Si O O O O Si O Si O O O O O O Si Si O O O Si O O Si Si O O Si O O O Si Si O O O Si O Si O Si O O O O O Si Si Si O O Si Si O Si O Si O Si O O O Si O O O Si O Hf Hf O O Hf O Hf Hf O O Hf O O Hf O O O O O Hf Hf Hf O O O O O O Hf O Hf O O O Hf O Hf O Hf Hf Hf O O Hf O O O O O O Hf O O O O O O O O Hf O O O Hf Hf O O Hf Hf O O Bi O Al Al Bi Bi O O O O Al O O O O Al O Bi O O", "tags": "01110010100100101010101110010100001011001011010001100111001001001101110112221122112222222111111122212222122211122111112121111222112112212122211111111111111111111111", "positions_angstrom": [[5.513, 0.102, 5.469], [9.596, 0.645, 9.722], [8.31, 6.696, 12.143], [6.682, 7.188, 10.093], [1.048, 9.253, 6.232], [4.401, 6.578, 8.357], [4.288, 3.681, 9.6], [0.268, 1.223, 5.427], [5.626, 1.078, 12.443], [9.171, 1.807, 7.414], [7.974, 6.078, 5.299], [4.272, 1.939, 12.283], [6.774, 4.021, 6.278], [9.333, 6.546, 8.041], [8.086, 0.419, 11.956], [2.059, 8.61, 8.546], [8.896, 8.839, 10.748], [5.366, 3.629, 8.359], [9.236, 6.56, 9.643], [2.837, 3.448, 8.919], [5.322, 7.599, 9.282], [8.251, 4.642, 6.078], [4.111, 5.073, 10.456], [5.728, 7.281, 14.445], [9.707, 8.67, 16.324], [6.03, 10.327, 8.483], [4.247, 4.987, 6.315], [6.312, 0.034, 10.071], [10.263, 1.562, 8.566], [2.611, 8.288, 10.043], [8.074, 7.434, 7.486], [4.642, 2.486, 6.06], [9.298, 1.867, 5.794], [9.106, 3.44, 5.356], [0.187, 0.148, 12.054], [2.879, 0.58, 5.968], [6.529, 10.495, 11.694], [2.684, 5.497, 11.181], [4.71, 0.629, 7.942], [7.489, 8.835, 5.373], [2.952, 0.949, 12.48], [4.408, 0.924, 6.352], [2.061, 6.856, 10.554], [1.732, 0.447, 11.519], [7.22, 0.104, 7.429], [1.812, 1.651, 16.32], [5.75, 8.758, 8.246], [9.016, 5.047, 7.467], [2.831, 7.26, 6.412], [1.649, 1.663, 10.479], [2.113, 9.535, 10.898], [1.318, 0.357, 6.348], [1.547, 7.996, 7.138], [1.551, 3.153, 9.863], [5.324, 1.88, 16.168], [1.569, 4.324, 10.961], [7.268, 7.373, 6.053], [4.265, 6.544, 6.735], [6.151, 9.099, 12.472], [5.257, 3.793, 6.747], [1.049, 0.831, 7.885], [5.909, 8.874, 14.088], [5.643, 7.14, 6.093], [7.098, 10.354, 5.817], [4.444, 2.557, 10.773], [4.221, 8.238, 10.279], [0.276, 7.023, 7.421], [9.356, 10.358, 11.109], [4.702, 9.778, 14.81], [0.165, 3.061, 9.06], [8.124, 0.929, 5.156], [8.235, 7.336, 10.674], [0.67, 7.318, 18.156], [0.442, 1.923, 23.414], [0.443, 7.178, 23.412], [5.695, 3.076, 23.835], [5.295, 5.638, 17.946], [3.543, 1.439, 19.531], [9.197, 8.328, 23.837], [9.194, 9.763, 22.308], [0.473, 0.847, 19.711], [7.708, 6.98, 17.819], [2.188, 8.325, 23.838], [7.442, 7.179, 23.417], [7.442, 0.674, 21.827], [3.942, 0.674, 21.825], [2.193, 4.512, 22.315], [5.693, 8.327, 23.844], [9.193, 5.885, 23.786], [5.794, 4.619, 20.234], [1.901, 2.16, 20.202], [9.178, 7.133, 19.841], [6.317, 6.497, 16.363], [0.353, 5.824, 19.577], [7.49, 0.648, 19.726], [5.842, 7.172, 20.058], [7.446, 3.4, 22.021], [3.943, 5.925, 21.83], [0.446, 5.916, 21.833], [5.777, 10.097, 20.248], [0.444, 3.391, 22.023], [3.942, 7.176, 23.417], [5.69, 0.636, 23.782], [2.192, 9.761, 22.307], [2.226, 5.196, 20.054], [0.443, 8.64, 22.014], [2.196, 5.883, 23.787], [5.694, 4.516, 22.311], [7.15, 9.598, 14.876], [5.384, 8.672, 18.849], [5.629, 8.373, 16.884], [5.692, 9.764, 22.313], [9.197, 4.514, 22.314], [5.722, 3.446, 17.684], [7.357, 9.677, 18.249], [9.115, 4.641, 20.225], [2.292, 9.172, 18.304], [3.515, 7.667, 18.985], [2.191, 3.073, 23.843], [2.072, 0.409, 15.303], [3.943, 3.399, 22.026], [9.223, 4.164, 13.536], [4.09, 3.195, 18.791], [4.15, 5.763, 19.688], [4.299, 3.002, 13.466], [9.192, 0.633, 23.781], [3.944, 8.647, 22.028], [0.442, 0.666, 21.829], [7.603, 4.191, 18.148], [0.317, 9.857, 18.299], [7.442, 5.926, 21.833], [2.744, 2.909, 15.906], [9.171, 8.568, 18.44], [9.193, 3.075, 23.84], [5.691, 5.885, 23.785], [0.198, 1.915, 16.142], [7.443, 1.93, 23.41], [7.392, 5.898, 19.61], [7.442, 8.647, 22.026], [2.192, 0.631, 23.779], [3.942, 1.926, 23.411], [6.297, 0.099, 16.448], [2.15, 10.025, 20.158], [10.482, 4.48, 18.152], [9.794, 4.561, 15.507], [5.371, 4.409, 15.8], [0.636, 7.629, 16.368], [9.129, 3.576, 18.788], [9.575, 0.195, 15.25], [7.426, 5.164, 13.225], [2.064, 1.129, 17.907], [4.088, 10.2, 18.231], [7.926, 5.797, 15.254], [6.339, 1.691, 18.539], [2.951, 9.481, 14.941], [8.065, 0.987, 16.369], [2.217, 8.493, 16.339], [2.6, 8.263, 13.752], [0.733, 6.241, 15.302], [4.358, 3.033, 15.186], [9.173, 9.945, 20.153], [2.967, 6.424, 14.554], [2.945, 5.55, 12.746], [9.225, 1.923, 19.323]]}, "structure_after_r2SCAN": {"cell_angstrom": [10.5, 10.5, 29.0], "elements": "O O O O O O Si O O O O Si O Si O O O O O O Si Si O O O Si O O Si Si O O Si O O O Si Si O O O Si O Si O Si O O O O O Si Si Si O O Si Si O Si O Si O Si O O O Si O O O Si O Hf Hf O O Hf O Hf Hf O O Hf O O Hf O O O O O Hf Hf Hf O O O O O O Hf O Hf O O O Hf O Hf O Hf Hf Hf O O Hf O O O O O O Hf O O O O O O O O Hf O O O Hf Hf O O Hf Hf O O Bi O Al Al Bi Bi O O O O Al O O O O Al O Bi O O", "tags": "01110010100100101010101110010100001011001011010001100111001001001101110112221122112222222111111122212222122211122111112121111222112112212122211111111111111111111111", "positions_angstrom": [[5.513, 0.102, 5.469], [9.637, 0.616, 9.711], [8.308, 6.673, 12.132], [6.689, 7.199, 10.093], [1.048, 9.253, 6.232], [4.401, 6.578, 8.357], [4.285, 3.692, 9.592], [0.268, 1.223, 5.427], [5.754, 1.264, 12.421], [9.171, 1.807, 7.414], [7.974, 6.078, 5.299], [4.318, 1.986, 12.245], [6.774, 4.021, 6.278], [9.333, 6.546, 8.041], [8.161, 0.526, 11.923], [2.059, 8.61, 8.546], [8.894, 8.855, 10.806], [5.366, 3.629, 8.359], [9.245, 6.592, 9.64], [2.837, 3.448, 8.919], [5.326, 7.599, 9.286], [8.251, 4.642, 6.078], [4.111, 5.061, 10.49], [5.734, 7.566, 14.335], [9.669, 9.172, 16.142], [6.03, 10.327, 8.483], [4.247, 4.987, 6.315], [6.355, 0.135, 10.034], [10.263, 1.562, 8.566], [2.616, 8.281, 10.032], [8.074, 7.434, 7.486], [4.642, 2.486, 6.06], [9.298, 1.867, 5.794], [9.106, 3.44, 5.356], [0.24, 0.154, 12.066], [2.879, 0.58, 5.968], [6.6, 10.655, 11.638], [2.687, 5.519, 11.21], [4.71, 0.629, 7.942], [7.489, 8.835, 5.373], [3.07, 0.888, 12.438], [4.408, 0.924, 6.352], [2.06, 6.845, 10.515], [1.785, 0.441, 11.512], [7.22, 0.104, 7.429], [1.788, 2.064, 16.098], [5.75, 8.758, 8.246], [9.016, 5.047, 7.467], [2.831, 7.26, 6.412], [1.687, 1.687, 10.519], [2.106, 9.546, 10.844], [1.318, 0.357, 6.348], [1.547, 7.996, 7.138], [1.562, 3.162, 9.886], [5.179, 2.229, 16.154], [1.595, 4.319, 11.005], [7.268, 7.373, 6.053], [4.265, 6.544, 6.735], [6.154, 9.266, 12.364], [5.257, 3.793, 6.747], [1.049, 0.831, 7.885], [5.915, 9.147, 13.976], [5.643, 7.14, 6.093], [7.098, 10.354, 5.817], [4.453, 2.534, 10.716], [4.224, 8.236, 10.28], [0.276, 7.023, 7.421], [9.412, 10.367, 11.118], [4.714, 10.106, 14.66], [0.17, 3.05, 9.09], [8.124, 0.929, 5.156], [8.241, 7.348, 10.684], [0.653, 7.74, 17.902], [0.487, 2.328, 23.181], [0.487, 7.582, 23.179], [5.74, 3.481, 23.602], [5.327, 6.041, 17.704], [3.628, 1.943, 19.208], [9.241, 8.732, 23.604], [9.238, 10.168, 22.075], [0.53, 1.273, 19.5], [7.733, 7.426, 17.676], [2.232, 8.73, 23.605], [7.487, 7.584, 23.184], [7.487, 1.078, 21.594], [3.986, 1.078, 21.592], [2.237, 4.917, 22.082], [5.738, 8.732, 23.611], [9.238, 6.29, 23.552], [5.838, 4.989, 19.988], [1.964, 2.589, 19.938], [9.228, 7.557, 19.658], [6.405, 6.857, 16.191], [0.366, 6.25, 19.329], [7.472, 1.091, 19.512], [5.848, 7.51, 19.866], [7.491, 3.804, 21.787], [3.987, 6.33, 21.597], [0.49, 6.321, 21.599], [5.87, 10.396, 20.044], [0.489, 3.795, 21.79], [3.987, 7.58, 23.183], [5.734, 1.04, 23.549], [2.236, 10.165, 22.074], [2.215, 5.628, 19.837], [0.487, 9.045, 21.781], [2.24, 6.288, 23.553], [5.739, 4.921, 22.078], [7.141, 9.912, 14.74], [5.429, 9.008, 18.663], [5.667, 8.723, 16.694], [5.737, 10.169, 22.08], [9.241, 4.919, 22.081], [5.712, 3.879, 17.535], [7.348, 10.154, 18.01], [9.167, 5.038, 19.987], [2.369, 9.598, 18.085], [3.539, 8.042, 18.74], [2.235, 3.477, 23.61], [2.106, 0.887, 15.032], [3.988, 3.803, 21.793], [9.099, 4.123, 13.569], [3.98, 3.826, 18.541], [4.149, 6.095, 19.44], [4.255, 3.099, 13.37], [9.236, 1.038, 23.548], [3.988, 9.052, 21.794], [0.487, 1.071, 21.596], [7.614, 4.583, 17.935], [0.381, 10.275, 18.113], [7.486, 6.331, 21.6], [2.637, 3.391, 15.703], [9.196, 9.011, 18.267], [9.238, 3.48, 23.607], [5.735, 6.29, 23.552], [0.156, 2.287, 16.027], [7.488, 2.334, 23.177], [7.43, 6.299, 19.426], [7.486, 9.052, 21.793], [2.236, 1.035, 23.546], [3.986, 2.33, 23.178], [6.156, 0.403, 16.265], [2.217, 10.46, 19.916], [10.466, 4.91, 17.875], [9.983, 4.9, 15.324], [5.387, 4.721, 15.584], [0.605, 8.141, 16.136], [9.146, 3.982, 18.551], [9.398, 0.675, 15.083], [7.364, 5.192, 13.244], [2.162, 1.526, 17.646], [4.207, 10.588, 17.972], [8.017, 6.045, 15.15], [6.037, 2.209, 18.721], [2.934, 9.925, 14.664], [7.854, 1.471, 16.178], [2.19, 8.99, 16.096], [2.675, 8.627, 13.533], [0.758, 6.766, 15.058], [4.296, 3.372, 15.07], [9.178, 10.366, 19.927], [2.962, 6.836, 14.47], [2.913, 5.708, 12.773], [9.232, 2.326, 19.071]]}, "run_times": ["melt and quench of 2 cells with the learned potential PET-MAD, 64 runs (164 atoms): 3,528 to 5,524 s each on 4 vCPUs (AMD EPYC).", "r²SCAN relaxation, 128 runs (164 atoms): 132 to 892 s each on 16 vCPUs (AMD EPYC, Intel Xeon).", "HSE06 single point, 4 runs (164 atoms): 434 to 742 s each on 16 vCPUs (AMD EPYC, Intel Xeon)."]}